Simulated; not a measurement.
{"formula": "SrCaMnSe3", "space_group": "Pnma", "property": "Bader charges", "method": {"name": "r²SCAN+rVV10, with Bader's analysis of the density", "program": "our DFT code", "known_error": "In our tests on over 100 crystals, our DFT code's and VASP's mean charges of an element differed by 0.01 e in the median, and by about 0.3 e at most, in perchlorates, where our DFT code's match a calculation with all the electrons."}, "notes": ["Sites are numbered by element in the order of the structure's list, and are given only where an element's atoms differ by 0.05 e or more.", "A Bader charge is not an oxidation state: in a salt it's usually smaller, and in an alloy it also counts how the atoms share the space.", "Our own script averages the atoms' charges, and gives any maximum of the density on a bond between two like atoms of a non-metal or metalloid to those atoms.", "The remaining notes are on the crystal's structure and ground state.", "Without a U, the gap in r²SCAN+rVV10 of a compound with moments on an open d shell can be several times too narrow.", "r²SCAN+rVV10 can choose the wrong magnetic order, or give one to a crystal that really has none."], "values": {"mean_charges_e": {"Sr": 1.51, "Ca": 1.53, "Mn": 1.03, "Se": -1.36}, "charges_of_unlike_sites_e": {"Se1": -1.31, "Se2": -1.38, "Se3": -1.38}, "mean_basin_volumes_Å3": {"Sr": 19.3, "Ca": 14.6, "Mn": 13.8, "Se": 35.2}}, "structure": {"cell": {"a": 8.653, "b": 4.142, "c": 17.124}, "sites": [["Sr", "4c", 0.2361, 0.25, 0.038], ["Ca", "4c", 0.0754, 0.25, 0.7811], ["Mn", "4c", 0.1235, 0.25, 0.3643], ["Se", "4c", 0.0196, 0.25, 0.599], ["Se", "4c", 0.1874, 0.25, 0.2235], ["Se", "4c", 0.3855, 0.25, 0.4213]], "relaxed_in": "r²SCAN+rVV10", "starting_structure": "a calculated one from the Open Quantum Materials Database"}, "ground_state": {"method": "r²SCAN+rVV10", "program": "our DFT code", "energy_above_hull_meV_per_atom": 69, "magnetic_order": "antiferromagnetic"}, "run_times": {"this_property": ["Our DFT code, r²SCAN+rVV10 single point with Bader charges (48 atoms, 48 k-points, spin-polarised): 4.2 min on 16 vCPUs (AMD EPYC)."]}}